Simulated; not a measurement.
{"formula": "Co4PdS8", "space_group": "C2/m", "property": "optical response and colour of a metal", "method": {"name": "r²SCAN", "program": "dft", "known_error": "In our tests on 21 metals, its reflectance near 633 nm missed the measured one by 4 percentage points in the median, but by 19 to 28 in copper, TiN and AuAl₂, and in an earlier test by 38 in VN."}, "notes": ["The spectrum is that of independent particles, without local fields or spin–orbit coupling. The free electrons' damping isn't calculated, but taken as 0.1 eV. The transitions between bands are smeared by 0.1 eV, and their lifetimes, which would smooth peaks and dips, are left out.", "A reflectance is a flat surface's at normal incidence, and the colour is that of its mirror reflection in daylight. They and ε are means over polarisations. The film is free-standing and has that mean ε, and the sunlight is AM1.5G. The sphere is far smaller than the wavelength, and a value for a range is a mean over photon energy."], "caution": "Some of these results are doubtful; see the notes after them.", "values": {"unscreened_plasma_energy_of_free_electrons_eV": null, "polarisation_of_plasmon_and_onset": "none, as they are those of the mean ε", "lowest_plasmon_eV": null, "interband_onset_eV": null, "reflectance_percent": {"450 nm": 47, "550 nm": 44, "633 nm": 45, "650 nm": 45}, "permittivity_at_633_nm": {"ε1": 6.1, "ε2": 15}, "interband_ε2": {"0.5 eV": 49, "0.75 eV": 31, "1 eV": 24, "1.25 eV": 18, "1.5 eV": 16, "2 eV": 15, "3 eV": 11, "5 eV": 6.3}, "colour_CIELAB": {"L*": 73, "a*": 0, "b*": -2, "C*": 2}, "sunlight_absorbed_by_an_opaque_piece_percent": 52, "daylight_through_a_10_nm_film_percent": 28, "width_of_hyperbolic_range_eV": 0.0, "absorption_of_a_small_sphere_in_water_um2_per_um3": {"400 to 700 nm": 16, "700 to 1350 nm": 6.3}, "mean_interband_ε2_from_800_to_2500_nm": 25}, "structure": {"cell": {"a": 10.799, "b": 6.652, "c": 7.8, "beta": 132.51}, "sites": [["Co", "4g", 0, 0.269, 0], ["Co", "4i", 0.272, 0, 0.5099], ["Pd", "2c", 0, 0, 0.5], ["S", "4i", 0.011, 0, 0.8234], ["S", "4i", 0.4656, 0, 0.166], ["S", "8j", 0.226, 0.2416, 0.6702]], "relaxed_in": "r²SCAN", "starting_structure": "a calculated one from the Alexandria database"}, "ground_state": {"method": "r²SCAN", "program": "dft", "energy_above_hull_meV_per_atom": 70, "magnetic_order": "none"}, "notes_on_the_results": {"notes": ["In this method it is a semimetal, whose few free carriers depend on how the Fermi level is smeared. Their plasma energy comes out about 1.3 eV (1.6 at 22° from a, 1.4 along b and 0.9 at 64° from c), which is too rough to count as a value, and the plasmon gets none either.", "The mean ε₂ of the transitions between bands is already over 1 at 0.3 eV, the lowest energy that is looked at, so no onset is given.", "At 633 nm, depending on the polarisation, the reflectance runs from 42 to 47%, a contrast of 4 points by the unrounded values.", "The absorption of a small sphere of it in water has no strong, clear peak between 0.5 and 5 eV, but rises to 64 μm² per μm³ by 5 eV. The sphere's plasmon needs ε₁ near −3.5 and a small ε₂.", "From 2.63 eV to 5.22 eV, ε₁ is negative for one polarisation and positive for another, and that is the widest of several such stretches. But to count as hyperbolic it has to be larger in size than ε₂ in both, and no such range is 0.05 eV wide. Within that stretch it comes nearest at 3.48 eV, where ε is −2.7 + 9.0i nearly perpendicular to the ab plane and 1.6 + 5.4i at 4° from a."]}, "run_times": {"this_property": ["r²SCAN single point with independent-particle optics (13 atoms, 294 k-points, 156 bands, k·p interpolation between the k-points): 57 s on 16 vCPUs (AMD EPYC)."]}}